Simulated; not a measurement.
{"step": "RhF6* → RhF5* + F*", "face": "MnP-type RhSi(011)", "about": "Part of a network of reactions for the thermal atomic layer deposition of RhSi on itself. The slab was cut from the crystal at rev-vdW-DF2's lattice (a = 5.570, b = 3.107, c = 6.393 Å), and is 7.0 Å thick, with its lowest 50% of atoms held and Si outermost. In rev-vdW-DF2 it had the lowest surface energy of 38 endings of 9 low-index faces that aren't polar, each in its smallest cell, at chemical potentials midway between those of the film's equilibria with its two neighbouring solids. In rev-vdW-DF2's tests of this slab with Cl, CO and an adatom, a finer k-mesh than the energies' moved an energy of adsorption by up to 0.02 eV (1.2%), and more held layers by 0.05 eV (3.8%), where the percentages are of those energies' mean size. The film is taken to be this form of the crystal, though it may grow in another, or be amorphous.", "method": "Plane-wave PAW DFT in our DFT code. rev-vdW-DF2 made the structures and vibrations, from starts that learned potentials proposed, and r²SCAN+rVV10, optB88-vdW and RPBE are single points on those structures. optB88-vdW is close kin to rev-vdW-DF2, so their agreement shows little, and RPBE has no dispersion, so it binds large fragments too weakly. A star marks what is adsorbed. Each fragment is alone in its cell on a clean face, where a film that grows is crowded and rough. Energies are electronic, with no zero-point energy unless they say so. The slab is Rh48Si48, with its lowest 48 atoms held, in a cell of 1.58 nm² by 25 Å, with a dipole correction. Its k-mesh is 2×2 shifted for structures and 2×2 shifted for energies, which are extrapolated from a Gaussian smearing of 0.2 eV. Each energy had a search for lower electronic states. rev-vdW-DF2's also tested for a magnet, and the other methods have spin only where it found one. Wavenumbers are with the slab held still, so by the reduced mass the stretch of a bond to one of its atoms is too low, by up to about half where that atom is much the lighter. Reactants and products are each at their lowest found, and apart, from runs that aren't among those timed here. For a metal complex that any cycle doses, a whole silane, H2, O2, O3 and N2O, that is only among the forms in which it lands from the gas. Free molecules and solids were relaxed in rev-vdW-DF2 too, in cells and meshes of their own, and each method has one cutoff for them and the slab. Atoms count as bonded within 1.22 times the sum of their covalent radii plus 0.1 Å, and hollows of different stacking aren't told apart.", "search": "The learned potential PET-MAD began 18 scans and 40 guesses with the bonds half made, and refined the lowest, which it also tried at 24 other places. Another learned potential climbed from 32 copies of the lowest tops. DFT tried 2 of the lowest paths, and a lower one may exist. Moves between sites and conformers are taken to be faster than the step. One calculator jumped between all these structures, which is the likely cause of any warning on its trajectory's energy.", "known_errors": ["Against 15 barriers of small molecules on Ru, Rh, Ir and NiAl, derived from measurements (three are those of functionals that match molecular beams, one of them RPBE), the mean absolute error was 0.41 eV (46% of the mean size) in rev-vdW-DF2, 0.50 (55%) in r²SCAN+rVV10, 0.35 (39%) in optB88-vdW and 0.16 (18%) in RPBE. On average rev-vdW-DF2 put the 7 from the gas 0.56 eV (77%) too low, the 5 splittings on the surface 0.29 eV (31%) too low and the 3 recombinations 0.28 eV (22%) too high. In rev-vdW-DF2, 29 differences between them of over 0.2 eV (0.87 on average) were 58% off, and 86% had the right sign. So rev-vdW-DF2 missed our pass mark (0.2 eV and 25%, with differences under 50% off and 85% right in sign). RPBE met it. Trends between faces are barely tested. No measured case had a halogen, a precursor or a large ligand, or was on Mo or a silicide.", "In all 26 whole reactions that were checked against tabulated enthalpies (of metal halides, carbonyls and RuO₄), all four methods put the way from the gaseous precursor to the film too far uphill, by a mean 1.6 to 1.9 eV a molecule (47% to 57% of the mean size). Their spread doesn't show this error, and how it's shared among the steps is unknown.", "A random 162 steps were searched again on PET-MAD alone, about three times as hard and from another seed. In rev-vdW-DF2 its top was over 0.1 eV lower (about 14% of a typical barrier) in 24, and that much higher in 11. Only 10 of the lower ones were converged saddles that lead to the products, and those were at most 0.5 eV lower.", "As a test of the program alone, VASP made r²SCAN+rVV10 single points on the same structures for 1099 steps of smaller fragments without spin. Its barriers differed from our DFT code's by a mean 0.004 eV (0.6% of their mean size), and by at most 0.03."], "outcome": "The top is a saddle that was converged on DFT's forces, with a negative curvature along its mode. DFT relaxations from its two sides gave the structures before and after it. Those could stop at 0.05 eV/Å, so either may be a shelf and no true minimum.", "top_above_the_reactants_eV": {"rev-vdW-DF2": 0.21, "r²SCAN+rVV10": 0.15, "optB88-vdW": 0.18, "RPBE": 0.24, "range": "0.09 eV, 46% of their mean size (0.06 eV without RPBE)"}, "top_above_the_free_molecule_eV": {"rev-vdW-DF2": -6.07, "r²SCAN+rVV10": -6.71, "optB88-vdW": -6.41, "RPBE": -5.2, "range": "1.51 eV, 25% of their mean size (0.64 eV without RPBE)", "signs": "agree"}, "reaction_energy_eV": {"rev-vdW-DF2": -2.76, "r²SCAN+rVV10": -3.01, "optB88-vdW": -2.75, "RPBE": -2.4, "range": "0.61 eV, 22% of their mean size (0.26 eV without RPBE)", "signs": "agree"}, "rates": {"about": "By transition-state theory, at kT/h over the highest in free energy of the top and the two sides, with no tunnelling, diffusion or count of equivalent paths. Where two fragments meet, a constant is per site, and is to be multiplied by both coverages. The adsorbate's atoms vibrate harmonically on a rigid slab, with imaginary modes and those under 50 cm⁻¹ raised to that, which understates the entropy of what is loosely bound.", "°C": [200, 300, 400], "forward": {"rev-vdW-DF2_zero_point_change_to_the_top_eV": -0.02, "rev-vdW-DF2_prefactor_over_the_top_at_300_°C_per_s": "4.9e+12", "log10_rate_constant_per_s": {"rev-vdW-DF2": [10.6, 11.0, 11.3], "r²SCAN+rVV10": [11.2, 11.5, 11.7], "optB88-vdW": [10.9, 11.3, 11.5], "RPBE": [10.3, 10.7, 11.1], "range": [0.9, 0.8, 0.6], "range_without_RPBE": [0.6, 0.5, 0.4]}}, "backward": {"rev-vdW-DF2_zero_point_change_to_the_top_eV": -0.02, "rev-vdW-DF2_prefactor_over_the_top_at_300_°C_per_s": "1.2e+13", "log10_rate_constant_per_s": {"rev-vdW-DF2": [-18.5, -12.9, -9.1], "r²SCAN+rVV10": [-20.4, -14.6, -10.4], "optB88-vdW": [-18.0, -12.6, -8.7], "RPBE": [-14.9, -10.0, -6.6], "range": [5.5, 4.6, 3.8], "range_without_RPBE": [2.4, 2.0, 1.7]}}, "from_the_gas": {"about": "Of an ideal gas that is trapped at every collision, and then either leaves or takes this step, on 15 sites a nm².", "collisions_per_site_and_s_at_10_Pa": [5500.0, 5000.0, 4600.0], "log10_chance_per_collision": {"rev-vdW-DF2": [0.0, 0.0, 0.0], "r²SCAN+rVV10": [0.0, 0.0, 0.0], "optB88-vdW": [0.0, 0.0, 0.0], "RPBE": [0.0, 0.0, 0.0], "range": [0.0, 0.0, 0.0], "range_without_RPBE": [0.0, 0.0, 0.0]}}}, "in_rev-vdW-DF2": {"apart": {"RhF6*": "F to 1 Si (×2); F to 1 Rh", "RhF5*": "Rh to 1 Rh and 2 Si; F to 1 Si (×2); F to 1 Rh", "F*": "F to 1 Si"}, "along_the_path": {"before": {"eV_against_the_top_on_the_structures_mesh": -0.08, "parting_Rh1–F4_Å": 2.23, "bonded": "F to 1 Rh; F to 1 Si (×2)"}, "top": {"eV_against_the_top_on_the_structures_mesh": 0.0, "parting_Rh1–F4_Å": 2.6, "bonded": "F to 1 Rh; F to 1 Si (×2)"}, "after": {"eV_against_the_top_on_the_structures_mesh": -0.37, "parting_Rh1–F4_Å": 3.67, "bonded": "F to 1 Rh (×2); F to 1 Si (×2)"}}, "at_the_top": {"bonds_to_the_slab_Å": {"F2–Rh(s)": [2.23], "F4–Si(s)": [1.64], "F6–Si(s)": [1.67]}, "own_bonds_Å": {"Rh1–F2": 2.03, "Rh1–F3": 1.88, "Rh1–F5": 1.87, "Rh1–F6": 2.24, "Rh1–F7": 1.88}, "bader_charge_e": -2.23, "bader_charges_e": {"Rh1": 1.62, "F2": -0.64, "F3": -0.52, "F4": -0.85, "F5": -0.51, "F6": -0.83, "F7": -0.51}, "work_function_eV": {"clean": 4.84, "with_it": 6.47}, "d_band_centre_of_the_bonded_atoms_when_clean_eV": -2.06, "moment_of_the_cell_μB": 0.27, "largest_move_of_a_slab_atom_Å": 0.25, "wavenumbers_cm-1": "47i 39 59 66 87 116 131 141 164 184 193 206 211 231 288 404 532 560 586 611 614", "structure_Å": "Rh1 0.00 0.00 2.84; F2 -1.15 0.19 1.17; F3 1.04 -0.39 4.35; F4 -0.47 -2.36 1.86; F5 -1.65 -0.08 3.73; F6 2.00 0.04 1.83; F7 0.21 1.87 2.76; Rh(s) -0.18 -0.21 -0.80; Si(s) -0.41 -2.53 0.23; Si(s) 2.06 0.13 0.17"}}, "notes": ["RhF6* is taken as it lands from the gas, with no full bond from its Rh to the slab. A form with one may be much lower, and may be the one in which it lands on another face."], "doubts": ["Some of these results are doubtful; see the notes after them."], "notes_on_the_results": {"doubts": ["On PET-MAD the molecule broke as it landed in 75 of 112 tries, so it probably also has a faster way to split than this one."]}, "run_times": ["a search for a fragment's poses with the learned potential PET-MAD (103 atoms): 1,405 s on 16 vCPUs (AMD EPYC).", "a search for a step's saddles with the learned potential PET-MAD (103 atoms): 1,353 s on 16 vCPUs (AMD EPYC).", "rev-vdW-DF2 search for a saddle and its ends in our DFT code, with the learned potential PET-MAD choosing the steps (103 atoms): 1,525 s on 16 vCPUs (AMD EPYC).", "rev-vdW-DF2 relaxation of a slab in our DFT code (96 atoms): 34 s on 16 vCPUs (AMD EPYC).", "rev-vdW-DF2 single point on a slab in our DFT code, with a search for lower electronic states, 3 runs (96 to 103 atoms): 30 to 379 s each on 16 vCPUs (AMD EPYC).", "r²SCAN+rVV10 single point on a slab in our DFT code, with a search for lower electronic states, 2 runs (96 to 103 atoms): 138 to 423 s each on 16 vCPUs (AMD EPYC).", "optB88-vdW single point on a slab in our DFT code, with a search for lower electronic states, 2 runs (96 to 103 atoms): 26 to 343 s each on 16 vCPUs (AMD EPYC).", "RPBE single point on a slab in our DFT code, with a search for lower electronic states, 2 runs (96 to 103 atoms): 19 to 219 s each on 16 vCPUs (AMD EPYC).", "searches for saddles and their ends with a learned potential, and not DFT (103 atoms): 10 s on one shared H100.", "rev-vdW-DF2 force constants of an adsorbate by finite differences in our DFT code, 2 runs (103 atoms): 656 to 904 s each on 16 vCPUs (AMD EPYC)."]}